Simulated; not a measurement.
{"formula": "Cs6VP4", "space_group": "P6_3mc", "property": "relaxed structure and formation energy", "method": {"name": "r²SCAN+rVV10", "program": "dft"}, "notes": ["A learned potential took the relaxation's first steps, and DFT finished it. No distortion of lower symmetry was looked for, except any that an order of spins or orbitals brings, so the crystal may be unstable against one.", "The hull is built from a list of measured and predicted phases of these elements, in the same method. Most of those were relaxed by a learned potential and then loosely by DFT, which in a few left the potential's cell as it was.", "In our tests the cohesive energies of 22 transition metals missed by 0.4 eV per atom on average, and a compound carries its elements' errors in proportion.", "The states at the Fermi level are averaged over about 0.1 eV.", "A label such as Cs1 counts that element's sites, in the structure's order.", "The formation energy is relative to bcc Cs, bcc V and black P (measured enthalpies usually start from red P or else from white P, which lies higher).", "Our list of phases has no other structure of this formula, so none was compared."], "caution": "Some of these results are doubtful; see the notes after them.", "structure": {"cell": {"a": 10.584, "c": 8.681}, "sites": [["Cs", "6c", 0.1439, 0.8561, 0], ["Cs", "6c", 0.4628, 0.5372, 0.3112], ["V", "2b", "1/3", "2/3", 0.7116], ["P", "2b", "1/3", "2/3", 0.9717], ["P", "6c", 0.2151, 0.7849, 0.6283]], "relaxed_in": "r²SCAN+rVV10", "before_relaxation": {"source": "a guess, made by putting other elements into a known structure and scaling its cell", "space_group": "P6_3mc", "cell": {"a": 10.784, "c": 8.705}, "sites": [["Cs", "6c", 0.1452, 0.8548, 0], ["Cs", "6c", 0.4644, 0.5356, 0.3172], ["V", "2b", "1/3", "2/3", 0.7137], ["P", "2b", "1/3", "2/3", 0.9858], ["P", "6c", 0.2117, 0.7883, 0.6285]]}}, "values": {"formation_energy_eV_per_atom": -0.541, "energy_above_hull_meV_per_atom": 15, "cohesive_energy_eV_per_atom": 2.7, "band_gap_eV": 0.0, "states_at_fermi_level_per_eV_per_atom": 0.58, "unenhanced_sommerfeld_coefficient_mJ_per_K2_per_mol_of_atoms": 1.36, "density_g_per_cm3": 3.83, "volume_Å3_per_atom": 38.28, "magnetic_order": "ferromagnetic", "kind_of_order_is_decided_in_this_method": false, "net_moment_μB_per_formula_unit": 0.95, "dimensions_of_bonding": 3, "is_polar": true, "nearest_neighbours_Å": {"V–P": 2.26, "Cs–P": 3.48}, "neighbours": {"Cs1": "4 P (2 at 3.48 and 2 at 3.65 Å) [CsP₄, with angles of 64, 102, 111 and 138°]", "Cs2": "6 P at 3.57 to 3.99 Å, 1 V at 3.84 Å and 2 Cs at 3.97 Å", "V": "4 P (1 at 2.26 and 3 at 2.28 Å) [VP₄ tetrahedron]", "P1": "1 V at 2.26 Å and 9 Cs (3 at 3.48, 3 at 3.78 and 3 at 3.99 Å)", "P2": "1 V at 2.28 Å and 7 Cs at 3.48 to 3.65 Å"}, "lowest_mixture_of_other_formulas": [{"formula": "Cs2VP2", "space_group": "Ibam", "share_of_atoms": 0.455, "formation_energy_eV_per_atom": -0.688, "structure_is_from": "OQMD"}, {"formula": "Cs3P2", "space_group": "C2/c", "share_of_atoms": 0.303, "formation_energy_eV_per_atom": -0.523, "structure_is_by_analogy": true}, {"formula": "Cs3P", "space_group": "P6_3cm", "share_of_atoms": 0.242, "formation_energy_eV_per_atom": -0.35, "structure_is_by_analogy": true}], "energy_above_that_mixture_meV_per_atom": 15}, "notes_on_the_results": {"notes": ["The magnetic order is undecided, since the lowest states are too close to rank with confidence. DFT often gives a metal weak moments that the real one lacks, so this one's may not be real.", "Its Fermi level lies about 0.5 eV below a gap of about 0.4 eV, with 2 holes between them for every 22 atoms."], "on_the_method": {"known_error": "On compounds with a large volume per atom in our tests, it missed measured formation enthalpies by 0.06 eV per atom and volumes by 1.7% on average. Its competing phases and elements may have used any of our builds. Put on one zero, their energies agreed within 0.13 meV per atom in nine of ten, but about one magnetic run in fifty ended in another state."}}, "run_times": {"relaxation_and_ground_state": ["The learned potential PET-OMat, first guess at the structure, which DFT may not use (22 atoms): 14 s on 4 vCPUs (AMD EPYC).", "r²SCAN+rVV10 single point, 8 runs: from 17 s (22 atoms, 80 k-points, light settings) to 1.7 min (44 atoms, 48 k-points, spin-polarised, light settings) on 16 vCPUs (Intel Xeon), summing to 7.1 min.", "r²SCAN+rVV10 relaxation, 4 runs (spin-polarised): from 30 s (22 atoms, 6×6×6 k-mesh, 2 steps) to 5.2 min (44 atoms, 108 k-points, 3 steps) on 16 vCPUs, summing to 8.2 min.", "r²SCAN+rVV10 single point with band energies, 2 runs (22 atoms, 6×6×6 k-mesh, spin-polarised): 1.8 min (bands at 30 k-points) and 2.5 min (bands at 60 k-points) on 16 vCPUs (Intel Xeon).", "Together these used 5.2 vCPU-hours."]}}